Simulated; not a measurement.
{"formula": "As2Se3", "space_group": "P2_1/c", "property": "a dopant's or impurity's charge states, levels and formation energy", "of": {"defect": "Er on As's site", "site": ["As", "4e", 0.3747, 0.1973, 0.7645]}, "series": ["Guests on As's site in As2Se3 (P2_1/c)", "Er on As's site in different crystals"], "results": {"r²SCAN+rVV10": {"method": {"name": "r²SCAN+rVV10 supercell at one k-point, searched from several starting structures in PBEsol, corrected for its size, and set against HSE06's band edges, with the energies of the states that are stable or nearly so from a larger supercell of 120 atoms at four k-points, with the 4f electrons of Er held in the core, as many as Er³⁺ has", "program": "VASP 6.6.1 for the supercells and the alignment of the band edges, and our DFT code for the host's permittivities, gap in HSE06 and competing phases, with our own scripts for the search, the relaxations and the size correction", "known_error": "As it's run here, against 16 measured levels of s and p elements on a site (12 in Si or Ge), this method was 0.09 eV off on average, or 7% of the gap (34% at worst), where guessing mid-gap is 31% off. That passed our mark. It gave no value for 2 more. The tests of the method as it's run here weren't blind: the calculation, and our rules for which values count, were refined after results on those cases had been seen, though nothing was fitted to them. Any level at which the 4f shell of Er gains or loses an electron is missing, and so is any charge that needs one. Formation energies were checked only for 8 interstitial 3d metals in Si, and were 0.43 eV (16%) from measured ones on average, and mostly too low.", "formation_energies": "They are VASP's, all raised by 0.05 eV, which is our DFT code's difference from it on single points at a charge of 0, each with its own elements. That is because VASP's PAW files here are lighter."}, "values": {"host_band_gap_in_HSE06_eV": 2.0, "stable_charges": [2, 0], "further_charges_may_be_stable": true, "transition_levels": [{"charges": "+2/0", "above_valence_band_eV": 0.31, "below_conduction_band_eV": 1.69}], "formation_energy_with_fermi_level_at_valence_band_top_eV": {"+2": -4.38, "+1": -3.86, "0": -3.76}, "formation_energy_with_fermi_level_in_mid_gap_eV": -3.76, "growth_for_these_energies": {"chemical_potentials_from_elements_at_0_K_eV": {"Er": 0.0, "As": 0.0}}, "capture_of_a_carrier": {"check_of_the_relaxation_energy": {"method": "r²SCAN+rVV10 in VASP, on its own structures, corrected for each cell's size", "in_the_first_supercell_at_one_k_point_eV": 0.79, "in_120_atoms_with_four_k_points_eV": 0.76, "doubt": "With the atoms held in the first supercell, that method's carrier may be mixed with its band, so that value isn't settled."}, "charge_before": 2, "captures": "electron", "zero_phonon_line_eV": 1.49, "relaxation_energy_eV": null, "mean_phonon_energy_meV": null, "huang_rhys_factor": null, "classical_barrier_to_nonradiative_capture_eV": null, "emission_peak_if_radiative_eV": null, "emission_width_at_300_K_eV": null}}, "bader_charges": {"method": "Bader's partition of r²SCAN+rVV10's density in our DFT code, on VASP's structures and spins, in units of e. They are usually much smaller than formal charges.", "by_the_cell's_charge": {"+2": {"guest": 1.88, "atom_that_it_replaces": 0.55, "nearest_neighbours": [{"element": "As", "count": 1, "mean_charge": 0.42, "in_the_perfect_crystal": 0.53}, {"element": "Se", "count": 8, "mean_charge": -0.44, "in_the_perfect_crystal": -0.36}]}, "0": {"guest": 1.86, "atom_that_it_replaces": 0.55, "nearest_neighbours": [{"element": "As", "count": 1, "mean_charge": 0.42, "in_the_perfect_crystal": 0.53}, {"element": "Se", "count": 7, "mean_charge": -0.55, "in_the_perfect_crystal": -0.36}]}}}, "second_code": {"method": "Our DFT code repeated the stable states in r²SCAN+rVV10 as single points on VASP's structures and spins, with its own PAW files and its own energies of the elements. It then searched each for a lower electronic state, with the spin free and the atoms held. The structures, the band edges, any change in a larger supercell and any hydrogen-like estimate are taken from the first calculation, so those aren't checked.", "levels_above_valence_band": {"(+2/0)": {"VASP_eV": 0.31, "dft_eV": 0.32, "difference_as_percent_of_the_gap": 0.6}}, "formation_energy_from_the_elements_in_mid_gap": {"VASP_eV": -3.81, "dft_eV": -3.76, "difference_as_percent": 1.4}, "search_by_charge": {"+2": "It found no state more than 0.05 eV lower.", "0": "It found no state more than 0.05 eV lower."}}, "g0w0": {"method": "Our DFT code ran G₀W₀ from r²SCAN, without spin–orbit coupling, on the host's own cell, with a k-mesh of 4×2×2, and on the defect's closed shells, with the supercell's 60 sites and one k-point. A closed shell's quasiparticle gives the level with the atoms held, and our own code corrects that for the cell's size, taking its charge as a point. VASP's energy of the relaxation that follows is added where an electron leaves, and subtracted where one arrives. A level that takes several electrons at once is the mean of its steps. These levels weren't converged in the cell's size or checked against measurements, and a d or f level can depend strongly on the functional from which G₀W₀ starts.", "host's_gap_eV": 2.13, "levels": {"(+2/0)": {"r²SCAN+rVV10's_level_as_percent_of_HSE06's_gap": 15, "no_value_in_G₀W₀": "Some of the charge went to a band."}}}}, "HSE06": {"method": {"name": "HSE06 supercell at one k-point, with the atoms relaxed from where r²SCAN+rVV10 left them after a search in PBEsol, and corrected for its size, with r²SCAN+rVV10's changes of energy in a larger supercell of 120 atoms at four k-points, with the 4f electrons of Er held in the core, as many as Er³⁺ has", "program": "Our DFT code, after the semilocal runs in VASP 6.6.1, with our own scripts for the search, the relaxations and the size correction", "known_error": "As it's run here, against 18 measured levels of s and p elements on a site (13 in Si or Ge), this method was 0.08 eV off on average, or 9% of the gap (36% at worst), and mostly too high, where guessing mid-gap is 32% off. That passed our mark. The tests of the method as it's run here weren't blind: the calculation, and our rules for which values count, were refined after results on those cases had been seen, though nothing was fitted to them. Any level at which the 4f shell of Er gains or loses an electron is missing, and so is any charge that needs one."}, "values": {"host_band_gap_eV": 2.04, "stable_charges": null, "transition_levels": [{"charges": "+2/0", "above_valence_band_eV": null, "below_conduction_band_eV": null}, {"charges": "0/-2", "above_valence_band_eV": null, "below_conduction_band_eV": null}]}}, "DD-RSH-CAM": {"method": {"name": "DD-RSH-CAM supercell at one k-point, with the atoms relaxed from where r²SCAN+rVV10 left them after a search in PBEsol, and corrected for its size, with r²SCAN+rVV10's changes of energy in a larger supercell of 120 atoms at four k-points, with the 4f electrons of Er held in the core, as many as Er³⁺ has", "program": "Our DFT code, after the semilocal runs in VASP 6.6.1, with our own scripts for the search, the relaxations and the size correction", "known_error": "As it's run here, against 16 measured levels of s and p elements on a site (13 in Si or Ge), this method was 0.10 eV off on average, or 10% of the gap (42% at worst), and mostly too high, where guessing mid-gap is 31% off. That passed our mark. It gave no value for 2 more. The tests of the method as it's run here weren't blind: the calculation, and our rules for which values count, were refined after results on those cases had been seen, though nothing was fitted to them. Any level at which the 4f shell of Er gains or loses an electron is missing, and so is any charge that needs one."}, "values": {"host_band_gap_eV": 2.16, "stable_charges": null, "transition_levels": [{"charges": "+2/0", "above_valence_band_eV": null, "below_conduction_band_eV": null}, {"charges": "0/-2", "above_valence_band_eV": null, "below_conduction_band_eV": null}]}}}, "agreement": "This defect has settled charges or levels only in r²SCAN+rVV10, so no other functional confirms them.", "formation_energy_from_the_elements_in_mid_gap": {"about": "The guest comes from its element at 0 K, and any atom that it replaces returns to its own, so no compound limits their chemical potentials. The Fermi level is in the middle of HSE06's gap, and each method has its own lowest charge there. The elements have r²SCAN's structures and magnetic orders in each method, but for weak moments and moves worth under 0.05 eV, and any change that r²SCAN found in a larger supercell is added in each. Unless it's noted otherwise, the r²SCAN and rev-vdW-DF2 values are VASP's, shifted by our DFT code's difference from it on single points in r²SCAN. The HSE06 value comes from the same code and supercells as its levels, with no dispersion forces. The rev-vdW-DF2 value comes from single points in VASP on r²SCAN's structures and spins, at each charge within 0.5 eV of the lowest in r²SCAN. HSE06's and rev-vdW-DF2's formation energies haven't been checked against measurements. The 4f electrons of Er are held in the core, in the metal too, which may move all these values alike by some tenths of an eV.", "r²SCAN+rVV10": {"program": "VASP, shifted towards our DFT code", "charge": 0, "energy_eV": -3.76}, "HSE06": {"no_value": "It isn't settled in this method."}, "rev-vdW-DF2": {"program": "VASP, shifted towards our DFT code", "charge": 0, "energy_eV": -3.35}, "agreement": {"on_the_sign": "they agree", "spread_eV": 0.41, "spread_as_percent_of_the_mean_size": 12}}, "explaining_quantities": {"about": "These are for the first supercell, and the charges that came out stable, except those whose energy is only an estimate. Each functional relaxes from the last one's structure, and stops once it's predicted to gain under 8 meV more (16 in r²SCAN, after its first step), so distances may be a few hundredths of an Å off its own minimum, or still the last one's. One k-point can split bonds that should be equal, by as much as 6% for a soft centre in a narrow gap, and so a splitting of that size doesn't show a real distortion. A guest's move off its site may be false too. Orbitals are Kohn–Sham ones at the supercell's one k-point, which misses the band edges, and count from that functional's own valence-band top with no correction for the cell's charge, so they aren't transition levels. The nearest atoms needn't all be bonded.", "host_band_edges_on_r²SCAN+rVV10's_structure_with_the_mean_potentials_aligned": {"r²SCAN+rVV10": {"valence_band_top_eV": 0.0, "conduction_band_bottom_eV": 1.48}, "HSE06": {"valence_band_top_eV": -0.25, "conduction_band_bottom_eV": 1.75}}, "host_static_permittivity_in_r²SCAN_principal_values": [7.4, 12.0, 14.9], "r²SCAN+rVV10": {"moments_and_shares": "within VASP's atomic spheres", "nearest_atoms_of_the_replaced_atom_Å": {"Se": [2.41, 2.42, 2.44]}, "by_charge": {"+2": {"nearest_atoms_Å": {"Se": [2.79, 2.94, 2.96, 3.01, 3.02, 3.03, 3.07, 3.36], "As": [3.19]}, "guest_off_its_site_Å": 1.23, "largest_move_of_a_host_atom_Å": 0.79, "the_cell's_moment_μB": 0, "highest_filled_orbital": {"eV": -0.16, "percent_on_the_guest": 1}, "lowest_empty_orbital": {"eV": 1.38, "percent_on_the_guest": 12}}, "0": {"nearest_atoms_Å": {"Se": [2.75, 2.78, 2.83, 2.93, 3.19, 3.25, 3.32], "As": [3.3]}, "guest_off_its_site_Å": 0.72, "largest_move_of_a_host_atom_Å": 0.23, "the_cell's_moment_μB": 0, "highest_filled_orbital": {"eV": -0.01, "percent_on_the_guest": 4}, "lowest_empty_orbital": {"eV": 1.54, "percent_on_the_guest": 4}}}}, "HSE06": {"moments_and_shares": "Hirshfeld's and Voronoi's, in our DFT code", "nearest_atoms_of_the_replaced_atom_Å": {"Se": [2.4, 2.41, 2.43]}, "by_charge": {"+2": {"is_settled": false, "nearest_atoms_Å": {"Se": [2.78, 2.96, 2.97, 2.99, 3.03, 3.05, 3.05, 3.39], "As": [3.19]}, "guest_off_its_site_Å": 1.25, "largest_move_of_a_host_atom_Å": 0.78, "the_cell's_moment_μB": 0, "highest_filled_orbital": {"eV": -0.18, "percent_on_the_guest": 1}, "lowest_empty_orbital": {"eV": 1.96, "percent_on_the_guest": 8}}, "0": {"is_settled": false, "nearest_atoms_Å": {"Se": [2.74, 2.77, 2.79, 2.96, 3.21, 3.29, 3.35], "As": [3.34]}, "guest_off_its_site_Å": 0.7, "largest_move_of_a_host_atom_Å": 0.23, "the_cell's_moment_μB": 0, "highest_filled_orbital": {"eV": -0.01, "percent_on_the_guest": 2}, "lowest_empty_orbital": {"eV": 2.11, "percent_on_the_guest": 2}}, "-2": {"is_settled": false, "nearest_atoms_Å": {"Se": [2.79, 2.82, 2.85, 2.93, 2.97, 3.12, 3.4], "As": [3.18]}, "guest_off_its_site_Å": 0.71, "largest_move_of_a_host_atom_Å": 0.63, "the_cell's_moment_μB": 0, "highest_filled_orbital": {"eV": 1.22, "percent_on_the_guest": 1}, "lowest_empty_orbital": {"eV": 2.1, "percent_on_the_guest": 1}}}}, "DD-RSH-CAM": {"moments_and_shares": "Hirshfeld's and Voronoi's, in our DFT code", "nearest_atoms_of_the_replaced_atom_Å": {"Se": [2.4, 2.41, 2.43]}, "by_charge": {"+2": {"is_settled": false, "nearest_atoms_Å": {"Se": [2.79, 2.96, 2.98, 3.0, 3.04, 3.05, 3.06, 3.39], "As": [3.19]}, "guest_off_its_site_Å": 1.25, "largest_move_of_a_host_atom_Å": 0.79, "the_cell's_moment_μB": 0, "highest_filled_orbital": {"eV": -0.18, "percent_on_the_guest": 1}, "lowest_empty_orbital": {"eV": 2.09, "percent_on_the_guest": 8}}, "0": {"is_settled": false, "nearest_atoms_Å": {"Se": [2.76, 2.79, 2.81, 2.97, 3.21, 3.28, 3.34], "As": [3.33]}, "guest_off_its_site_Å": 0.72, "largest_move_of_a_host_atom_Å": 0.23, "the_cell's_moment_μB": 0, "highest_filled_orbital": {"eV": -0.01, "percent_on_the_guest": 2}, "lowest_empty_orbital": {"eV": 2.24, "percent_on_the_guest": 2}}, "-2": {"is_settled": false, "nearest_atoms_Å": {"Se": [2.8, 2.83, 2.86, 2.95, 2.97, 3.13, 3.39], "As": [3.17]}, "guest_off_its_site_Å": 0.72, "largest_move_of_a_host_atom_Å": 0.6, "the_cell's_moment_μB": 0, "highest_filled_orbital": {"eV": 1.21, "percent_on_the_guest": 1}, "lowest_empty_orbital": {"eV": 2.23, "percent_on_the_guest": 1}}}}}, "structure": {"host": {"relaxed_in": "r²SCAN+rVV10", "relaxed_by": "our DFT code", "cell": {"a": 4.322, "b": 9.996, "c": 12.807, "beta": 109.2}, "sites": [["As", "4e", 0.108, 0.1757, 0.4892], ["As", "4e", 0.3747, 0.1973, 0.7645], ["Se", "4e", 0.1281, 0.6193, 0.5974], ["Se", "4e", 0.3178, 0.0911, 0.3468], ["Se", "4e", 0.4401, 0.702, 0.3782]], "starting_structure": "a measured one from the Crystallography Open Database"}, "defect_in_r²SCAN+rVV10": {"supercell_vectors_Å": [[0.0, 9.996, 0.0], [0.104, 0.0, 12.094], [12.967, 0.0, 0.006]], "the_16_nearest_atoms_from_the_guest_by_charge_Å": {"+2": [["Se", 1.88, 1.61, -1.3], ["Se", 1.7, 0.88, 2.23], ["Se", -1.97, -1.92, -1.08], ["Se", 0.23, 2.59, 1.52], ["Se", -2.18, 0.06, 2.09], ["Se", 2.24, -1.86, -0.83], ["Se", -2.15, 1.81, -1.22], ["As", 0.63, 0.66, -3.06], ["Se", 0.25, -2.88, 1.71], ["As", -3.77, 0.95, 0.43], ["As", -0.37, -2.95, -2.72], ["As", -1.56, 2.13, 3.22], ["As", 1.74, -4.04, 0.1], ["As", -2.57, -4.0, 0.1], ["As", -3.73, 0.69, -2.88], ["Se", -0.09, 2.75, -3.94]], "0": [["Se", 2.04, -0.37, 1.81], ["Se", 1.81, 1.37, -1.61], ["Se", -0.11, 2.59, 1.13], ["Se", -2.28, -0.2, 1.83], ["Se", -2.35, 1.55, -1.51], ["Se", -2.07, -2.2, -1.21], ["As", 0.5, 0.28, -3.25], ["Se", 2.06, -2.38, -1.07], ["As", -1.58, 1.92, 2.86], ["Se", 0.09, -3.44, 1.59], ["As", -3.89, 0.61, 0.16], ["As", 2.54, 1.72, 2.78], ["As", -0.57, -3.24, -2.92], ["Se", -0.23, 0.63, 4.47], ["As", 1.48, -4.53, -0.1], ["As", 4.76, 0.54, 0.17]]}}}, "notes": {"on all the methods": ["Charges from +2 to −2 were calculated, in a supercell of 60 atoms whose images lie 10.0 Å apart. There, at one mean-value k-point, away from Γ, VASP relaxed 83 defect structures with PBEsol, and then, with r²SCAN+rVV10, the best at each charge that the defect held. A relaxation stops, often at its first step in the second functional, once it is predicted to gain under 4 meV more in the first or 8 meV in the second (16 after its first step), and that gain is counted. One that runs out of steps may have up to 50 meV left. The size correction (after Kumagai and Oba) uses a static permittivity of 7.4 to 14.9 by axis. Of the structures in PBEsol, 40 began from random distortions on the reported site, at charges of +2, +1, 0 and −2, and one of these came to no usable end. Where PBEsol left other forms near the best there, the lowest few were relaxed in r²SCAN+rVV10 too. Last, one in PBEsol began from the best structure of a nearby charge. That stage found no clearly lower state that is counted. Since the first supercell's size can decide between close structures, one more of them, at a charge of 0, was relaxed in r²SCAN+rVV10 in a larger one too. No clearly lower state came of that. Each of two sites of As had its own search through the charges. The numbers here are for the site As2, on which the defect costs least in r²SCAN+rVV10, to within 0.1 eV, in mid-gap.", "The 4f electrons of Er are held in the core, so any band edge, level or trapping that they would bring is left out.", "The levels on the other site are only for information, and are from r²SCAN+rVV10's energies in the first supercell, counted from HSE06's valence-band top. On As1 it costs 0.02 eV more in mid-gap, and has (+2/0) at 0.17 eV; (0/−1) at 1.57 eV; (−1/−2) at 1.66 eV, though that isn't settled. On As1 the levels aren't settled, since the search for a trapped hole found, as its lowest, one that is spread over many atoms, whose depth this method can't give. So a lower state on another site may have been missed.", "An electron that might trap itself beside it wasn't sought.", "This Er has no valence electron left to give once the defect's charge is 0, so at +2 the further holes are on the host's atoms.", "Only the nearest neighbours are listed, so longer bonds may be left out.", "An element's sites are numbered in the order in which the structure lists them.", "Every value leaves out spin–orbit coupling, which in r²SCAN+rVV10 hardly changes the host's gap.", "The host was relaxed with its symmetry kept. On a coarser k-mesh that both codes took, VASP's gap with the supercell's PAW files differs from our DFT code's in HSE06 by −0.006 eV (−0.3%), and in DD-RSH-CAM by +0.011 eV (+0.5%).", "DD-RSH-CAM's share of exact exchange comes from the electronic permittivity in r²SCAN, and wasn't made self-consistent. Fitted to the screening in the random-phase approximation on r²SCAN's bands, its inverse range is 1.20 Å⁻¹.", "The search can still miss a lower structure. In 91 settled defects of a random sample, twelve further random starting structures at each charge that they held lowered the least energy at some Fermi level by over 0.1 eV in 11, in r²SCAN's first supercell. The median of those falls was 0.4 eV (17% of the gap), and the largest 1.9 eV. Counting unstable charges too, 27 of 424 states fell by over 0.1 eV. This record's values include no such further random structures.", "To scale any error here, 0.1 eV is 5% of this crystal's gap in HSE06. The tests and other runs of ours that the methods' notes cite mostly used earlier builds of the programs."], "on r²SCAN+rVV10": ["Aligned by the mean electrostatic potential, HSE06's valence-band top lies 0.25 eV below r²SCAN+rVV10's, and its conduction-band bottom 0.26 eV above r²SCAN+rVV10's, whose gap is 1.48 eV with the supercell's settings. Unless it is said below, a deep level stays put while those edges move, so its depth changes by that edge's shift.", "With r²SCAN+rVV10, VASP also relaxed the states that are stable or nearly so in a larger supercell, of 120 atoms whose images lie 15.7 Å apart, and corrected them likewise. That changed their energies by +0.04 eV at +2, +0.02 eV at +1 and −0.01 eV at 0. In that cell they and the perfect crystal were last relaxed with four k-points in place of one, which by itself changed their energies by up to 0.03 eV. The results include those changes, while the structures and the relaxation that follows a capture are the first cell's. Any other charge takes the change of the nearest one that was repeated. Counting from the valence-band top, the first cell alone gave (+2/0) at 0.34 eV.", "The level (+2/0) takes more than one electron at once (negative U), and there the charge +1 lies 0.20 eV higher. It isn't clear whether one of its orbitals shifts with a band edge from r²SCAN to HSE06, which leaves its acceptor level unsettled.", "At a charge of 0, it has 7 Se at 2.75 to 3.32 Å and 1 As at 3.30 Å, where As had 3 Se at 2.41 to 2.44 Å and 1 As at 3.34 Å, and lies 0.7 Å off the site. At a charge of +2, it has 8 Se at 2.79 to 3.36 Å and 1 As at 3.19 Å, where As had 3 Se at 2.41 to 2.44 Å and 1 As at 3.34 Å, and lies 1.2 Å off the site, and 2 Se atoms have moved 0.6 to 0.8 Å off their sites, and two Se have formed a bond of 2.36 Å.", "At a charge of +2 the defect can capture an electron from the conduction-band bottom, which frees 1.49 eV. The atoms then move, by 9.1 amu^½ Å in mass-weighted distance. Any error in HSE06's gap passes into these energies. This capture is at the level (+2/+1), 0.51 eV above the valence-band top and 1.49 eV below the conduction-band bottom. That isn't among the levels above, since the state at a charge of +1 misses being stable by 0.20 eV where it comes nearest. In that state, with one unpaired electron and 76% of the atoms' spin on two Se, it has 7 Se at 2.79 to 3.12 Å and 1 As at 3.24 Å, where As had 3 Se at 2.41 to 2.44 Å and 1 As at 3.34 Å, and lies 1.0 Å off the site. With the atoms held, the captured electron's level lies near its band as the supercell's own run has that, which needn't be at the edge from which these energies count. So it may be mixed with that band's states, which would weaken the forces, and the relaxation energy, the phonons' energy, the Huang–Rhys factor, the barrier and any emission aren't settled. This isn't the light of a transition within Er's own d or f shells, which wasn't calculated. In our tests of an earlier version of this method in GaN, emission peaks were 0.15 to 0.9 eV too low, or 4 to 26% of its gap.", "These further numbers aren't settled. A state at a charge of −2 isn't counted, since a carrier is too loosely held for this method to be trusted on its energy. If it is counted, then by r²SCAN+rVV10's own states, at +2, +1, 0 and −2, (0/−2) lies 0.05 eV below the conduction-band bottom. A carrier in a wide orbital is counted from its band edge there, and moves with it from r²SCAN to HSE06. The energy of so spread an electron depends on the cell. At its one k-point, the perfect crystal's lowest empty level lies 0.10 eV above the conduction-band bottom.", "The supercell's shape and volume were held, and the strain around this Er reaches its images, so the formation energies may be too high or too low.", "The formation energies count from the elements at 0 K, and not from a real growth, since a compound that limits that is held out so that predictions can be checked on it. So they don't tell how readily the defect forms, and may be below zero."], "on HSE06": ["Our DFT code then relaxed the perfect cell and four of the defect's structures in HSE06, on the same lattice but without dispersion forces. The perfect cell's atoms moved by up to 0.03 Å, which gained 0.11 eV, and the defect's structures were given the same moves beforehand. The valence-band top and the gap of 2.04 eV are HSE06's by our DFT code for the crystal's own cell, whose atoms were relaxed likewise, but on a k-mesh and with its symmetry kept. That widened the gap by 0.04 eV.", "At each structure's end our DFT code searched for a lower electronic state, with the net spin free. The atoms were held in that search, so it can miss a state that is lower only once they have moved. For the states that count it found none more than 0.03 eV lower.", "With r²SCAN+rVV10, VASP also relaxed the states that are stable or nearly so in a larger supercell, of 120 atoms whose images lie 15.7 Å apart, and corrected them likewise. That changed their energies by +0.04 eV at +2, +0.02 eV at +1 and −0.01 eV at 0. In that cell they and the perfect crystal were last relaxed with four k-points in place of one, which by itself changed their energies by up to 0.03 eV. HSE06 wasn't run in that cell, and its energies at those charges are given the same changes. Any other charge takes the change of the nearest one that was repeated.", "As the Fermi level rises through the gap, the defect's charge seems to go from +2 to 0, then −2. (+2/0) isn't settled, and came out 0.42 eV above the valence-band top and 1.61 eV below the conduction-band bottom. It takes more than one electron at once (negative U), and there the charge +1 lies 0.28 eV higher. (0/−2) isn't settled: at a charge of −1, no state was found that holds its hole, but with a calculated band mass of 0.7 free-electron masses that would be bound too tightly for a hydrogen-like model. Whatever that state's energy, the charges 0 and −2 cross 1.83 eV above the valence-band top and 0.21 eV below the conduction-band bottom. The charge of 0 may not be stable at all, since the state at a charge of −1 may lie lower.", "Counting from the valence-band top, the study from r²SCAN+rVV10's energies, in HSE06's gap of 2.00 eV on r²SCAN's structure, has (+2/0) at 0.31 eV.", "At a charge of 0, it has 6 Se at 2.74 to 3.29 Å and 1 As at 3.34 Å, where As had 3 Se at 2.40 to 2.43 Å and 1 As at 3.35 Å, and lies 0.7 Å off the site. At a charge of +2, it has 7 Se at 2.78 to 3.05 Å and 1 As at 3.19 Å, where As had 3 Se at 2.40 to 2.43 Å and 1 As at 3.35 Å, and lies 1.2 Å off the site, and 2 Se atoms have moved 0.6 to 0.8 Å off their sites, and two Se have formed a bond of 2.34 Å. At a charge of −2, it has 6 Se at 2.79 to 3.12 Å and 1 As at 3.18 Å, where As had 3 Se at 2.40 to 2.43 Å and 1 As at 3.35 Å, and lies 0.7 Å off the site.", "The defect's own relaxation in HSE06 gained 0.02 eV at +2, 0.03 eV at +1, 0.02 eV at 0 and 0.05 eV at −2.", "The following capture's numbers are only for information, and aren't settled, since one of its two states isn't counted as stable. At a charge of +2 the defect can capture an electron from the conduction-band bottom, which frees 1.34 eV. The atoms then move, by 8.5 amu^½ Å in mass-weighted distance, and give 0.83 eV to phonons, so the emission peaks at 0.51 eV. Of that relaxation, 0.05 eV is the correction for the cell's size, mostly for the ions' polarisation beyond it. The motion and its forces are only those within the cell. By the forces that set off that motion, the phonons' mean energy is 9 meV, and so the Huang–Rhys factor is 95. That makes the band 0.20 eV wide at half its height in the cold, and 0.49 eV at 300 K. The two states' parabolas cross 0.08 eV up, which is the classical barrier to capture without light. Any error in HSE06's gap passes into these energies. This capture is at the level (+2/+1), 0.70 eV above the valence-band top and 1.34 eV below the conduction-band bottom. That isn't among the levels above, since the state at a charge of +1 misses being stable by 0.28 eV where it comes nearest. In that state, with one unpaired electron and 78% of the atoms' spin on two Se, it has 7 Se at 2.78 to 3.14 Å and 1 As at 3.24 Å, where As had 3 Se at 2.40 to 2.43 Å and 1 As at 3.35 Å, and lies 1.0 Å off the site.", "This Er has its usual valence at a charge of 0, so at −2 the last electrons may be trapped on the host's atoms beside it."], "on DD-RSH-CAM": ["Our DFT code then relaxed the perfect cell and four of the defect's structures in DD-RSH-CAM, on the same lattice but without dispersion forces. The perfect cell's atoms moved by up to 0.03 Å, which gained 0.12 eV, and the defect's structures were given the same moves beforehand. The valence-band top and the gap of 2.16 eV are DD-RSH-CAM's by our DFT code for the crystal's own cell, whose atoms were relaxed likewise, but on a k-mesh and with its symmetry kept. That widened the gap by 0.04 eV. DD-RSH-CAM's share of exact exchange falls from 100% at short range to 11% at long range, which is the inverse of the crystal's electronic permittivity, and is half way between at 0.4 Å.", "At each structure's end our DFT code searched for a lower electronic state, with the net spin free. The atoms were held in that search, so it can miss a state that is lower only once they have moved. For the states that count it found none more than 0.03 eV lower.", "With r²SCAN+rVV10, VASP also relaxed the states that are stable or nearly so in a larger supercell, of 120 atoms whose images lie 15.7 Å apart, and corrected them likewise. That changed their energies by +0.04 eV at +2, +0.02 eV at +1 and −0.01 eV at 0. In that cell they and the perfect crystal were last relaxed with four k-points in place of one, which by itself changed their energies by up to 0.03 eV. DD-RSH-CAM wasn't run in that cell, and its energies at those charges are given the same changes. Any other charge takes the change of the nearest one that was repeated.", "As the Fermi level rises through the gap, the defect's charge seems to go from +2 to 0, then −2. (+2/0) isn't settled, and came out 0.49 eV above the valence-band top and 1.66 eV below the conduction-band bottom. It takes more than one electron at once (negative U), and there the charge +1 lies 0.27 eV higher. (0/−2) isn't settled: at a charge of −1, no state was found that holds its hole, but with a calculated band mass of 0.7 free-electron masses that would be bound too tightly for a hydrogen-like model. Whatever that state's energy, the charges 0 and −2 cross 1.89 eV above the valence-band top and 0.26 eV below the conduction-band bottom. The charge of 0 may not be stable at all, since the state at a charge of −1 may lie lower.", "Counting from the valence-band top, the study from r²SCAN+rVV10's energies, in HSE06's gap of 2.0 eV, has (+2/0) at 0.31 eV. That puts (+2/0) 1.69 eV below HSE06's conduction-band bottom.", "At a charge of 0, it has 7 Se at 2.76 to 3.34 Å and 1 As at 3.33 Å, where As had 3 Se at 2.39 to 2.43 Å and 1 As at 3.35 Å, and lies 0.7 Å off the site. At a charge of +2, it has 8 Se at 2.79 to 3.39 Å and 1 As at 3.19 Å, where As had 3 Se at 2.39 to 2.43 Å and 1 As at 3.35 Å, and lies 1.2 Å off the site, and 2 Se atoms have moved 0.6 to 0.8 Å off their sites, and two Se have formed a bond of 2.34 Å. At a charge of −2, it has 7 Se at 2.80 to 3.39 Å and 1 As at 3.17 Å, where As had 3 Se at 2.39 to 2.43 Å and 1 As at 3.35 Å, and lies 0.7 Å off the site.", "The defect's own relaxation in DD-RSH-CAM gained 0.03 eV at +2, 0.03 eV at +1, 0.02 eV at 0 and 0.05 eV at −2.", "The following capture's numbers are only for information, and aren't settled, since one of its two states isn't counted as stable. At a charge of +2 the defect can capture an electron from the conduction-band bottom, which frees 1.39 eV. The atoms then move, by 8.6 amu^½ Å in mass-weighted distance, and give 0.81 eV to phonons, so the emission peaks at 0.58 eV. Of that relaxation, 0.05 eV is the correction for the cell's size, mostly for the ions' polarisation beyond it. The motion and its forces are only those within the cell. By the forces that set off that motion, the phonons' mean energy is 9 meV, and so the Huang–Rhys factor is 94. That makes the band 0.20 eV wide at half its height in the cold, and 0.48 eV at 300 K. The two states' parabolas cross 0.10 eV up, which is the classical barrier to capture without light. Any error in DD-RSH-CAM's gap passes into these energies. This capture is at the level (+2/+1), 0.76 eV above the valence-band top and 1.39 eV below the conduction-band bottom. That isn't among the levels above, since the state at a charge of +1 misses being stable by 0.27 eV where it comes nearest. In that state, with one unpaired electron and 79% of the atoms' spin on two Se, it has 7 Se at 2.80 to 3.14 Å and 1 As at 3.24 Å, where As had 3 Se at 2.39 to 2.43 Å and 1 As at 3.35 Å, and lies 1.1 Å off the site.", "This Er has its usual valence at a charge of 0, so at −2 the last electrons may be trapped on the host's atoms beside it."]}, "run_times": ["HSE06 single point, with a search for lower states, in our DFT code, 2 runs (60 atoms): 423 to 518 s each on 8 vCPUs (AMD EPYC).", "HSE06 relaxation, with a search for lower states, in our DFT code, 5 runs (60 atoms): 593 to 1,426 s each on 8 vCPUs (AMD EPYC, Intel Xeon).", "HSE06 band edges of the host in our DFT code, 2 runs (20 atoms): 44 to 80 s each on 16 vCPUs (AMD EPYC, Intel Xeon).", "HSE06 relaxation of the host's own cell in our DFT code (20 atoms): 133 s on 8 vCPUs (Intel Xeon).", "DD-RSH-CAM single point, with a search for lower states, in our DFT code, 2 runs (60 atoms): 893 to 1,491 s each on 8 vCPUs (Intel Xeon).", "DD-RSH-CAM relaxation, with a search for lower states, in our DFT code, 5 runs (60 atoms): 997 to 3,900 s each on 8 vCPUs (Intel Xeon).", "DD-RSH-CAM band edges of the host in our DFT code, 2 runs (20 atoms): 48 to 107 s each on 16 vCPUs (AMD EPYC, Intel Xeon).", "DD-RSH-CAM relaxation of the host's own cell in our DFT code (20 atoms): 84 s on 8 vCPUs (AMD EPYC).", "HSE06 single point of a reference in our DFT code, 2 runs (2 atoms): 21 to 49 s each on 8 vCPUs (AMD EPYC, Intel Xeon).", "r²SCAN+rVV10 single point, with a search for lower states, in our DFT code, 3 runs (60 atoms): 69 to 131 s each on 8 vCPUs (AMD EPYC, Intel Xeon).", "r²SCAN+rVV10 single point of a reference in our DFT code, 2 runs (2 atoms): 5 to 17 s each on 8 vCPUs (AMD EPYC, Intel Xeon).", "G₀W₀ of the host in our DFT code (20 atoms): 187 s on 16 vCPUs (Intel Xeon).", "G₀W₀ of a doped supercell in our DFT code, 2 runs (60 atoms): 98 to 109 s each on 16 vCPUs (AMD EPYC)."]}